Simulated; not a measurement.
{"formula": "Rb4(O2)3", "space_group": "P1", "property": "band gap", "method": {"name": "HSE06, without phonons or spin–orbit coupling", "program": "dft", "known_error": "In our tests HSE06 and r²SCAN disagreed on which magnets are half-metals, as on Co₂MnSi and Co₂FeSi, and we have no test of one spin's gap against measurement."}, "notes": ["HSE06 exaggerates a metal's splitting of the spins, and can make a half-metal of one that really has no such gap, or no moments.", "The calculation keeps the crystal's symmetry, so it could miss a gap that needs orbitals or charges to order, or atoms to pair.", "The remaining notes are on the crystal's structure and ground state.", "r²SCAN can give a metal moments that are too large, or that the real one lacks, and can choose the wrong order."], "caution": "The crystal's structure or ground state is in some doubt; see the notes after the results.", "structure": {"cell": {"a": 7.86, "b": 7.918, "c": 7.929, "alpha": 108.76, "beta": 107.68, "gamma": 109.5}, "sites": [["Rb", "1a", 0, 0, 0], ["Rb", "1a", 0.0148, 0.5128, 0.009], ["Rb", "1a", 0.1264, 0.4082, 0.5231], ["Rb", "1a", 0.4009, 0.2871, 0.8976], ["Rb", "1a", 0.5059, 0.8895, 0.6077], ["Rb", "1a", 0.5258, 0.9097, 0.1191], ["Rb", "1a", 0.6036, 0.3811, 0.4903], ["Rb", "1a", 0.9006, 0.7829, 0.3974], ["O", "1a", 0.0117, 0.6827, 0.7215], ["O", "1a", 0.1992, 0.8291, 0.7649], ["O", "1a", 0.2536, 0.9517, 0.3081], ["O", "1a", 0.2696, 0.0887, 0.481], ["O", "1a", 0.2954, 0.424, 0.2389], ["O", "1a", 0.4493, 0.5872, 0.2526], ["O", "1a", 0.5613, 0.6378, 0.8079], ["O", "1a", 0.7005, 0.6615, 0.9816], ["O", "1a", 0.7255, 0.1863, 0.003], ["O", "1a", 0.7743, 0.3269, 0.1916], ["O", "1a", 0.8079, 0.1296, 0.5393], ["O", "1a", 0.957, 0.1488, 0.7009]], "relaxed_in": "r²SCAN", "starting_structure": "a measured one from the Crystallography Open Database"}, "values": {"band_gap_eV": 0.0, "gap_of_one_spin_eV": 5.03, "sizes_of_the_largest_moments_within_atomic_spheres_μB": {"O": 0.29}}, "ground_state": {"method": "r²SCAN", "program": "dft", "energy_above_hull_meV_per_atom": 0, "band_gap_eV": 0.0, "magnetic_order": "ferromagnetic", "kind_of_order_is_decided_in_this_method": false}, "notes_on_the_results": {"notes": ["It is a half-metal in HSE06: the majority spin has a gap of 5.03 eV, with the Fermi level about 1.7 eV above the gap's lower edge.", "In r²SCAN it is a half-metal too.", "The remaining notes are on the crystal's structure and ground state.", "The crystal's relaxation began in space group I-43d with 20 atoms in the primitive cell, and didn't keep that symmetry.", "The magnetic order is undecided, since the lowest states are too close to rank with confidence.", "The crystal's O₂ or O₃ groups have unpaired electrons, which r²SCAN spreads into a band. The superoxides of K, Rb and Cs are really insulators (Kováčik et al., 2012, arXiv:1206.1423), and this crystal may well be one too."]}, "run_times": {"this_property": ["HSE06 single point with band energies (20 atoms, 48 k-points, bands at 12 k-points, spin-polarised): 92 min on 32 vCPUs (AMD EPYC)."]}}